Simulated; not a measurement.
{"formula": "RbReH2Cl8", "space_group": "P-1", "property": "orbital make-up of the electronic states", "method": {"name": "r²SCAN+rVV10, with Löwdin's projections of the states", "program": "our DFT code", "known_error": "In our tests on 61 crystals, our DFT code and VASP agreed within 0.05 eV on a centre and 1 point on a share nine times in ten, but another choice of orbitals often changes a share by 10 to 60% of itself, and typically moves a centre by 0.1 eV, or by 0.3 for an early metal's d and 0.7 for a metal's p."}, "notes": ["Our DFT code projects the states on free atoms' orbitals, made orthogonal by Löwdin's method, and our own script averages over energy, so counts and shares are approximate.", "A shell's centre is the mean energy of the middle 80% of its filled states, over all its element's atoms, and its marks are the means around their 10% and 90% points. Its count includes its share of the bonds, so a formally empty shell has one too.", "Energies are from the valence-band top, and states are counted down to −12 eV, or −17 for Rb 4p and Cl 3p. A shell may have gaps between its marks, so its centre is a mean and needn't be a level. Weight in a distant band can pull a mark far out, and the centre too.", "The shares of the highest filled and the lowest empty state are means over any states that are degenerate with them. Those within 0.3 eV can differ, since a flatter band nearby can outweigh that state.", "The rest of the states lies in shells that aren't named, such as most elements' outer s, or in no orbital, as between the atoms. Most metals' empty p shells aren't projected on, so their neighbours' counts and shares take in part of that weight.", "These states are calculated without spin–orbit coupling, which would split Rb 4p and Re 5d.", "The remaining notes are on the crystal's structure and ground state.", "Without a U, the gap in r²SCAN+rVV10 of a compound with moments on an open d shell can be several times too narrow.", "The magnetic orders were compared without spin–orbit coupling, which is strong on Re, and can change which is lowest.", "r²SCAN+rVV10 can choose the wrong magnetic order, or give one to a crystal that really has none."], "caution": "The crystal's structure or ground state is in some doubt; see the notes after the results.", "structure": {"cell": {"a": 6.012, "b": 6.017, "c": 8.885, "alpha": 76.97, "beta": 77.71, "gamma": 78}, "sites": [["Rb", "1a", 0, 0, 0], ["Re", "1b", 0, 0, 0.5], ["H", "2i", 0.4733, 0.7069, 0.2711], ["Cl", "2i", 0.0812, 0.2547, 0.6309], ["Cl", "2i", 0.1662, 0.2126, 0.2629], ["Cl", "2i", 0.3538, 0.7709, 0.5243], ["Cl", "2i", 0.5319, 0.6897, 0.1238]], "relaxed_in": "r²SCAN+rVV10", "starting_structure": "a calculated one from the Alexandria database"}, "values": {"filled_shells": {"Rb 4p": {"electrons_per_atom": 6.0, "centre_eV": -9.79, "lower_mark_eV": -9.9, "upper_mark_eV": -9.7}, "Re 5d": {"electrons_per_atom": 4.8, "centre_eV": -3.77, "lower_mark_eV": -5.2, "upper_mark_eV": -0.1}, "H 1s": {"electrons_per_atom": 0.4, "centre_eV": -6.21, "lower_mark_eV": -6.4, "upper_mark_eV": -5.7}, "Cl 3p": {"electrons_per_atom": 5.3, "centre_eV": -2.81, "lower_mark_eV": -5.4, "upper_mark_eV": -1.4}}, "shares_within_0.3_eV_of_the_valence_band_top_percent": {"Re 5d": 51, "Cl 3p": 47, "the rest": 2}, "shares_within_0.3_eV_of_the_conduction_band_bottom_percent": {"Re 5d": 51, "Cl 3p": 47, "the rest": 2}, "shares_of_the_highest_filled_state_percent": {"Cl 3p": 51, "Re 5d": 48, "the rest": 1}, "shares_of_the_lowest_empty_state_percent": {"Re 5d": 53, "Cl 3p": 45, "the rest": 1}, "other_spins_edge_below_the_valence_band_top_eV": 1.03, "other_spins_edge_above_the_conduction_band_bottom_eV": 0.81, "top_and_bottom_have_opposite_spins": false}, "ground_state": {"method": "r²SCAN+rVV10", "program": "our DFT code", "energy_above_hull_meV_per_atom": 30, "magnetic_order": "ferromagnetic", "kind_of_order_is_decided_in_this_method": false}, "notes_on_the_results": {"notes": ["The highest energy at which Rb 4p holds most of the states is −9.72 eV, and the next band begins 3.25 eV above that.", "The remaining notes are on the crystal's structure and ground state.", "The magnetic order is undecided, since the lowest states are too close to rank with confidence."]}, "run_times": {"this_property": ["Our DFT code, r²SCAN+rVV10 single point with density of states (12 atoms, 100 k-points, 700-point k-mesh for the density of states, spin-polarised): 51 s on 16 vCPUs (AMD EPYC)."]}}